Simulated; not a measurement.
{"material": "an amorphous solid of 7.7% H, 50.2% N, 42.1% Si by atoms, at 2.9 g/cm³", "nominal_atomic_percent": {"H": 7.7, "N": 50.2, "Si": 42.1}, "how_its_cells_were_made": "Learned potentials (NEPs) cooled 6 melts of about 106 atoms (starting temperature 4000 K) at 8.8 to 560 K/ps, at the stated density. Of several coolings of each, the amorphous one of lowest energy was annealed by the learned potential PET-MAD. The amorphous ones were 6 from NEP89. VASP, in r²SCAN+rVV10 without spin, then relaxed each glass's atoms at 0 K. Springs hindered gas molecules from forming while it was hot. The density is an input. So fast a quench leaves far more dangling bonds than a real film has, and the composition may really crystallise or unmix.", "cell": "Number 3 of 6. One cell's values scatter about the glass's.", "atoms_in_the_cell": {"H": 8, "N": 52, "Si": 44}, "structure": {"method": "A learned potential's quench, last relaxed in r²SCAN+rVV10 by our DFT code.", "cubic_cell_side_angstrom": 10.414, "positions_angstrom": {"H": [[3.73, 1.37, 0.24], [5.1, 4.81, 5.14], [4.85, 4.77, 7.06], [2.82, 4.08, 0.64], [9.26, 1.59, 5.68], [8.66, 0.96, 3.81], [9.47, 3.3, 0.06], [6.12, 5.95, 7.04]], "N": [[9.59, 9.59, 5.09], [8.01, 9.71, 8.38], [1.68, 8.64, 5.94], [4.15, 6.93, 0.13], [7.12, 0.43, 5.76], [7.04, 2.73, 4.23], [7.76, 0.91, 1.83], [6.43, 7.51, 9.15], [4.04, 7.77, 7.48], [0.08, 10.19, 2.3], [8.6, 4.31, 6.06], [0.74, 4.98, 5.07], [4.54, 1.83, 5.34], [1.82, 2.82, 6.45], [5.58, 4.71, 9.68], [0.05, 4.66, 7.79], [4.61, 5.65, 2.8], [8.18, 9.07, 0.73], [9.21, 7.1, 9.14], [3.05, 3.52, 3.95], [4.18, 2.6, 8.11], [2.91, 0.7, 2.98], [4.16, 8.89, 4.7], [0.14, 9.59, 7.97], [3.0, 5.18, 8.71], [1.98, 5.88, 2.35], [7.36, 3.68, 1.41], [9.56, 2.05, 7.82], [8.16, 4.25, 9.05], [3.76, 8.31, 2.1], [6.46, 8.36, 6.26], [1.56, 7.62, 8.88], [9.74, 0.81, 10.14], [5.25, 1.98, 2.37], [0.36, 7.47, 3.83], [1.35, 2.79, 9.33], [2.96, 6.35, 4.9], [2.88, 0.31, 7.29], [5.46, 0.09, 7.94], [0.62, 5.29, 10.23], [0.85, 1.68, 4.27], [7.47, 5.41, 3.63], [0.8, 7.84, 1.1], [6.74, 2.56, 7.21], [9.7, 5.25, 2.01], [6.78, 6.4, 1.37], [6.95, 9.33, 3.52], [3.43, 9.3, 9.7], [5.51, 9.96, 0.94], [10.01, 7.07, 6.55], [6.18, 2.05, 9.98], [0.54, 2.39, 1.71]], "Si": [[3.2, 7.86, 5.73], [5.82, 6.3, 10.31], [8.29, 3.31, 7.52], [5.86, 7.31, 7.47], [6.97, 9.77, 1.81], [3.93, 5.0, 4.26], [0.86, 8.67, 2.62], [4.33, 8.78, 0.57], [3.08, 9.38, 3.31], [1.15, 1.11, 2.7], [0.03, 7.81, 8.1], [6.3, 1.93, 5.59], [1.37, 10.1, 6.84], [3.5, 6.59, 1.89], [1.42, 8.96, 10.19], [9.18, 0.07, 1.14], [6.15, 6.38, 3.12], [0.59, 6.13, 1.29], [0.1, 2.32, 0.06], [10.03, 5.34, 6.29], [0.08, 8.18, 5.34], [5.67, 1.78, 8.36], [1.39, 3.34, 4.63], [6.95, 2.33, 2.5], [3.33, 1.94, 6.73], [5.1, 1.26, 0.77], [3.07, 6.9, 8.86], [3.96, 9.71, 8.17], [7.98, 5.21, 1.99], [4.44, 4.3, 8.37], [6.89, 3.64, 10.16], [9.62, 5.32, 9.18], [8.11, 10.23, 4.49], [1.98, 4.32, 9.85], [0.0, 0.75, 5.4], [10.26, 3.7, 2.85], [7.97, 8.33, 9.54], [5.86, 8.37, 4.52], [3.96, 2.01, 3.63], [6.84, 9.85, 7.1], [8.2, 4.01, 4.4], [1.45, 6.14, 4.02], [9.4, 0.39, 8.52], [0.67, 3.0, 7.76]]}}, "density": {"method": "It's an input.", "g_per_cm3": 2.9}, "pressure": {"method": "The static pressure at that density, in r²SCAN+rVV10 by our DFT code.", "known_error": "It was within 1.5 GPa of VASP's in 19 films. It depends on the quench, and isn't a prediction of a deposited film's stress.", "gpa": -3.7}, "thermal_conductivity": {"method": "Calculated by the harmonic theory of Allen and Feldman, in r²SCAN+rVV10 without spin, by our plane-wave PAW DFT code. That relaxed the cell's atoms again at its volume, to 0.003 eV/Å, and found its force constants by perturbation theory, at 500 eV and the k-point (¼, ¼, ¼). They were interpolated to 4×4×4 wavevectors, with the long-ranged forces of the Born charges. A mode's diffusivity sums its couplings to the others by the heat flux, and we gave that sum's delta function a Gaussian's standard deviation of 1.8 meV, which is four spacings of the lower half of the modes. The modes have Bose–Einstein statistics, and the structure is frozen at every temperature. Anharmonicity, the long free paths of sound waves, any electrons' heat and a film's interfaces are left out.", "known_error": "It failed its check, and can read far too low. For 17 films of silicon nitride, silicon and carbon at room temperature, it gave a median 0.7 of the measured value, and 0.4 to 1.0 for eight in ten. It told them apart no better than one constant does. Hydrogenated silicon came out at a third of the measured value, and a bulk diamond-like carbon at under a tenth. Three carbon films read 0.8 to 1.5 at room temperature, and 0.4 to 0.9 at 100 K.", "cautions": ["Some of these results are doubtful; see the notes after them."], "at_300_k_w_per_m_k": 1.35, "along_x_y_and_z_at_300_k_w_per_m_k": [1.31, 1.33, 1.4], "by_temperature_w_per_m_k": {"100 K": 0.488, "150 K": 0.796, "200 K": 1.03, "250 K": 1.21, "300 K": 1.35, "400 K": 1.52, "500 K": 1.63, "600 K": 1.7}, "notes_on_the_results": {"cautions": ["In this cell, halving or doubling the Gaussian changes the value at 100 K by 19%."]}}, "dielectric_response": {"method": "Perturbation theory in r²SCAN+rVV10 by our DFT code, on a shifted 2×2×2 mesh, with the ions' part from the harmonic modes at Γ. One soft mode can dominate that part in a cell.", "known_error": "These weren't checked against measurements, and defect levels in a quenched cell's gap can inflate them. In 16 cells the electronic constant was a median 7% above that of a method in VASP, and the static one 11%.", "electronic_dielectric_constant": 4.62, "static_dielectric_constant": 9.09, "mean_born_charges_e": {"H": -0.44, "N": -2.57, "Si": 3.11}}, "run_times": ["r²SCAN+rVV10 relaxation, perturbation theory with a field and Allen–Feldman sums in our DFT code (104 atoms): 549 s on 16 vCPUs (AMD EPYC)."]}